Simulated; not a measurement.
{"formula": "BaTl2Sb", "space_group": "P4mm", "property": "Bader charges", "method": {"name": "r²SCAN+rVV10, with Bader's analysis of the density", "program": "our DFT code", "known_error": "In our tests on over 100 crystals, our DFT code's and VASP's mean charges of an element differed by 0.01 e in the median, and by about 0.3 e at most, in perchlorates, where our DFT code's match a calculation with all the electrons."}, "notes": ["A Bader charge is not an oxidation state: in a salt it's usually smaller, and in an alloy it also counts how the atoms share the space.", "Our own script averages the atoms' charges, and gives any maximum of the density on a bond between two like atoms of a non-metal or metalloid to those atoms.", "Electrons between the atoms, as in an electride, count as an atom's unless the density has a maximum there.", "The values leave out spin–orbit coupling."], "structure": {"cell": {"a": 4.725, "c": 6.129}, "sites": [["Ba", "1a", 0, 0, 0], ["Tl", "2c", 0.5, 0, 0.4632], ["Sb", "1b", 0.5, 0.5, 0.8177]], "relaxed_in": "r²SCAN+rVV10", "starting_structure": "a calculated one from the Alexandria database"}, "values": {"mean_charges_e": {"Ba": 1.27, "Tl": -0.1, "Sb": -1.06}, "mean_basin_volumes_Å3": {"Ba": 29.1, "Tl": 33.0, "Sb": 41.6}}, "ground_state": {"method": "r²SCAN+rVV10", "program": "our DFT code", "energy_above_hull_meV_per_atom": 0, "magnetic_order": "none"}, "notes_on_the_results": {"notes": ["The remaining notes are on the crystal's structure and ground state.", "Spin–orbit coupling takes the ground state's density of states at the Fermi level from 0.25 to 0.35 per eV per atom."]}, "run_times": {"this_property": ["Our DFT code, r²SCAN+rVV10 single point with Bader charges (4 atoms, 1,536 k-points): 33 s on 4 vCPUs (Intel Xeon)."]}}